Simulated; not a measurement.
{"formula": "Ca2ZrO4", "space_group": "Pbam", "property": "quasiparticle band gap", "method": {"name": "G₀W₀ from r²SCAN, without phonons or spin–orbit coupling, but for the values that name the coupling", "program": "dft", "known_error": "In our tests on 47 oxides of early transition metals, G₀W₀ from r²SCAN was nearly always too wide: by 0.3 eV on average against ten band gaps, and by 1.2 against 37 edges of absorption. With Ti, V or Cr that is probably partly because our basis is incomplete."}, "notes": ["For the gap with spin–orbit coupling, each band edge is moved as the coupling moves it in r²SCAN.", "Excitons absorb light below this gap: by some tens of meV in a covalent semiconductor, by up to several tenths of an eV in an oxide, and by 1 to 4 eV where molecular ions or separate groups, such as NO₂⁻ or VO₄³⁻, hold them.", "The DFT code gives the quasiparticle levels, and our own scripts extrapolate them in plane waves and k-points and interpolate them onto a denser mesh of k-points."], "caution": "The crystal's structure or ground state is in some doubt; see the notes after the results.", "structure": {"cell": {"a": 5.716, "b": 9.854, "c": 3.289}, "sites": [["Ca", "4g", 0.0667, 0.3197, 0], ["Zr", "2b", 0, 0, 0.5], ["O", "4g", 0.2293, 0.0439, 0], ["O", "4h", 0.1389, 0.8055, 0.5]], "relaxed_in": "r²SCAN", "starting_structure": "a calculated one from the Open Quantum Materials Database"}, "values": {"band_gap_eV": 6.24, "gap_type": "direct", "valence_top_at": "Γ", "conduction_bottom_at": "Γ", "least_direct_gap_eV": 6.24, "numerical_error_eV": 0.09, "quasiparticle_weight_at_valence_top": 0.77, "quasiparticle_weight_at_conduction_bottom": 0.82, "gap_between_the_same_states_in_r²SCAN_eV": 4.37, "gap_between_the_same_states_with_bare_exchange_eV": 14.5, "band_gap_with_spin_orbit_eV": 6.24, "least_direct_gap_with_spin_orbit_eV": 6.24}, "ground_state": {"method": "r²SCAN", "program": "dft", "energy_above_hull_meV_per_atom": 0, "band_gap_eV": 4.37, "magnetic_order": "none"}, "notes_on_the_results": {"notes": ["On 30 k-points, with the screening and the empty bands cut off at 100 eV, G₀W₀'s gap is an unconverged 5.84 eV. Extrapolating the mesh, from 18 and 30 points, changes that by 0.00 eV. Extrapolating the basis, by runs with harder PAW files and cutoffs of up to 260 eV on a coarser mesh, and by a remainder that is fitted to higher cutoffs in small cells, changes it by +0.40 eV. The numerical error is about ±0.09 eV, mostly from the basis.", "Spin–orbit coupling changes r²SCAN's gap by under 0.02 eV.", "The remaining notes are on the crystal's structure and ground state.", "Learned potentials relaxed some other structures of this formula and put them higher, and DFT didn't calculate them, so one may still be lower."]}, "run_times": {"this_property": ["G₀W₀@r²SCAN quasiparticle energies with their ground state, 5 runs (14 atoms): from 9 s (6 k-points, 477 bands, 100 eV screening cutoff) to 39 s (30 k-points, 477 bands, 100 eV screening cutoff) on 4 vCPUs (AMD EPYC), summing to 2.1 min.", "G₀W₀@r²SCAN quasiparticle energies with their ground state (14 atoms, 6 k-points, 1,819 bands, 260 eV screening cutoff): 32 s on 16 vCPUs (AMD EPYC).", "r²SCAN single point with band energies (14 atoms, 60 k-points, bands at 16 k-points): 9 s on 4 vCPUs (Intel Xeon 6975P-C).", "r²SCAN+SOC single point with band energies (14 atoms, 60 k-points, with a search for the band edges over many further k-points): 32 s on 4 vCPUs (Intel Xeon 6975P-C).", "Together these used 20 vCPU-minutes."]}}